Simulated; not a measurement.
{"material": "amorphous Si₅₆Al₃₅Zr₉ oxynitride with 34% N", "nominal_atomic_percent": {"Al": 13.67, "N": 20.72, "O": 40.22, "Si": 21.88, "Zr": 3.52}, "how_its_cells_were_made": "The learned potential PET-MAD-S 1.6 cooled 6 melts of about 99 atoms (starting temperature 3800 to 4100 K) at 84 to 90 K/ps, with its pressure corrected to DFT's, to 45% of their starting temperature, and then to 300 K in a few ps. VASP, in r²SCAN+rVV10 without spin, then relaxed each glass's atoms and volume at 0 K. Springs kept the hot anions from pairing. So fast a quench leaves more disorder than a real glass has, and the composition may really crystallise or unmix.", "cell": "Number 3 of 6. One cell's values scatter about the glass's.", "atoms_in_the_cell": {"Al": 13, "N": 21, "O": 40, "Si": 22, "Zr": 4}, "structure": {"method": "A learned potential's quench, last relaxed in r²SCAN+rVV10 by our DFT code.", "cubic_cell_side_angstrom": 10.685, "positions_angstrom": {"Al": [[5.7, 0.05, 9.21], [0.58, 6.85, 2.5], [5.52, 4.62, 5.04], [0.62, 0.35, 0.0], [8.64, 6.84, 1.13], [3.67, 10.18, 10.52], [2.99, 5.36, 9.47], [8.13, 9.84, 5.62], [4.26, 1.53, 3.95], [7.51, 4.13, 10.4], [2.81, 9.38, 5.06], [7.76, 6.25, 6.6], [2.8, 1.99, 9.78]], "N": [[3.27, 8.38, 3.47], [2.64, 7.63, 5.72], [8.59, 7.86, 6.09], [4.48, 1.14, 10.13], [2.13, 10.62, 9.6], [8.9, 9.47, 4.04], [8.0, 8.47, 0.46], [8.12, 7.02, 3.1], [0.93, 8.58, 7.7], [7.0, 2.69, 0.66], [4.94, 4.47, 6.86], [4.43, 5.87, 4.21], [4.96, 7.05, 1.59], [9.34, 2.26, 8.17], [0.48, 4.38, 8.47], [8.33, 0.27, 1.26], [1.62, 10.27, 3.96], [9.88, 10.32, 9.61], [8.74, 4.91, 7.37], [4.78, 5.72, 9.59], [6.38, 4.7, 2.85]], "O": [[2.81, 2.79, 0.66], [2.31, 4.08, 6.33], [10.62, 7.25, 4.1], [7.42, 5.83, 0.26], [8.93, 10.32, 7.12], [3.41, 9.58, 1.46], [4.19, 0.1, 5.05], [0.59, 6.11, 6.56], [0.61, 0.58, 7.54], [7.93, 2.72, 5.8], [2.5, 6.46, 8.27], [3.67, 1.95, 6.86], [7.71, 1.91, 3.28], [9.56, 6.83, 9.09], [5.0, 9.15, 9.94], [3.95, 4.4, 1.95], [9.48, 2.72, 1.51], [2.87, 10.14, 6.93], [7.22, 5.38, 5.14], [9.18, 4.42, 3.47], [1.01, 8.42, 1.76], [0.03, 2.04, 3.63], [2.13, 5.3, 0.27], [0.69, 2.08, 10.04], [7.37, 10.52, 9.37], [6.63, 3.98, 8.92], [10.18, 6.2, 1.33], [3.11, 3.53, 8.78], [5.54, 2.62, 4.75], [5.73, 9.41, 2.77], [5.04, 1.31, 2.43], [9.3, 4.2, 9.97], [2.65, 2.03, 3.57], [1.22, 0.45, 1.68], [2.02, 6.08, 3.18], [0.99, 3.94, 2.23], [6.54, 6.51, 7.84], [6.94, 0.36, 5.25], [5.4, 0.01, 7.51], [10.47, 3.51, 6.0]], "Si": [[8.38, 10.05, 10.52], [3.01, 6.81, 4.25], [7.06, 1.88, 4.74], [3.59, 3.54, 7.17], [0.81, 4.5, 6.77], [9.76, 0.63, 8.13], [2.36, 4.21, 1.4], [4.49, 8.52, 2.33], [9.69, 5.29, 8.7], [5.71, 5.13, 8.26], [8.07, 1.89, 1.67], [4.98, 5.59, 2.61], [1.34, 1.12, 3.29], [10.39, 3.08, 9.27], [2.0, 9.38, 2.54], [1.64, 10.1, 8.03], [1.77, 7.17, 7.05], [9.16, 7.81, 4.34], [9.03, 3.34, 6.79], [4.18, 0.45, 6.64], [7.77, 5.36, 3.51], [10.25, 3.38, 2.78]], "Zr": [[5.01, 2.56, 1.04], [5.86, 7.2, 10.4], [9.65, 8.42, 7.93], [7.67, 9.35, 2.46]]}}, "density": {"method": "The volume that VASP's r²SCAN+rVV10 gave after the learned potential's quench.", "known_error": "It was 4% from the measured density (root mean square) in 45 oxide glasses and dense films.", "g_per_cm3": 3.09}, "thermal_conductivity": {"method": "Calculated by the harmonic theory of Allen and Feldman, in r²SCAN+rVV10 without spin, by our plane-wave PAW DFT code. That relaxed the cell's atoms again at its volume, to 0.003 eV/Å, and found its force constants by perturbation theory, at 500 eV and Γ. They were interpolated to 4×4×4 wavevectors, with the long-ranged forces of the Born charges. A mode's diffusivity sums its couplings to the others by the heat flux, and we gave that sum's delta function a Gaussian's standard deviation of 1.6 meV, which is four spacings of the lower half of the modes. The modes have Bose–Einstein statistics, and the structure is frozen at every temperature. Anharmonicity, the long free paths of sound waves, any electrons' heat and a film's interfaces are left out.", "known_error": "It usually reads low, and it failed its check on films. For about 55 bulk oxide glasses at room temperature, it gave a median 0.8 of the measured value, and 0.65 to 1.1 for eight in ten. About a quarter of those were measured as diffusivities, which we multiplied by our own heat capacities. For 19 oxide and nitride films the median was 0.8 too, but that range was 0.5 to 1.6, and it predicted the changes between one laboratory's films no better than assuming none. In–Zn and In–Ga–Zn oxides read 0.45 to 0.75, and no oxide of Hf or Zr could be checked. Other temperatures are nearly unchecked, and the cold values can be much lower still, as Si₃N₄'s was at 100 K.", "at_300_k_w_per_m_k": 1.01, "along_x_y_and_z_at_300_k_w_per_m_k": [1.04, 1.03, 0.96], "by_temperature_w_per_m_k": {"100 K": 0.437, "150 K": 0.65, "200 K": 0.807, "250 K": 0.923, "300 K": 1.01, "400 K": 1.13, "500 K": 1.2, "600 K": 1.25}}, "dielectric_response": {"method": "Perturbation theory in r²SCAN+rVV10 by our DFT code, on a shifted 2×2×2 mesh, with the ions' part from the harmonic modes at Γ. One soft mode can dominate that part in a cell.", "known_error": "These weren't themselves checked against measurements. In 356 oxide cells both constants were a median 2% above those of a method in VASP, whose static constant erred by about 25% against measured oxides. That one was 1.6 to 1.8 times too high for five of nine films with much La or Zr, and only 0.4 to 0.6 of the four highest measured constants, those of Nb₂O₅, SrTa₂O₆, LaLuO₃ and a bismuth borate.", "electronic_dielectric_constant": 3.24, "static_dielectric_constant": 8.39, "mean_born_charges_e": {"Al": 2.78, "N": -2.29, "O": -1.89, "Si": 3.24, "Zr": 4.07}}, "run_times": ["r²SCAN+rVV10 relaxation, perturbation theory with a field and Allen–Feldman sums in our DFT code (100 atoms): 369 s on 16 vCPUs (AMD EPYC)."]}